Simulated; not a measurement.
{"formula": "Mg5CuAu6", "space_group": "Immm", "property": "optical response and colour of a metal", "method": {"name": "r²SCAN", "program": "dft", "known_error": "In our tests on 21 metals, its reflectance near 633 nm missed the measured one by 4 percentage points in the median, but by 19 to 28 in copper, TiN and AuAl₂, and in an earlier test by 38 in VN."}, "notes": ["The spectrum is that of independent particles, without local fields or spin–orbit coupling. The free electrons' damping isn't calculated, but taken as 0.1 eV. The transitions between bands are smeared by 0.1 eV, and their lifetimes, which would smooth peaks and dips, are left out.", "A reflectance is a flat surface's at normal incidence, and the colour is that of its mirror reflection in daylight. They and ε are means over polarisations. The film is free-standing and has that mean ε, and the sunlight is AM1.5G. The sphere is far smaller than the wavelength, and a value for a range is a mean over photon energy.", "r²SCAN puts the filled d bands of Au too high, so any transitions from them begin too low, in a true metal by some tenths of an eV.", "The lowest plasmon is taken as the first energy at which ε₁ rises through zero with an ε₂ under 2, or under 5 if that zero is sharp."], "structure": {"cell": {"a": 4.576, "b": 6.473, "c": 13.708}, "sites": [["Mg", "2a", 0, 0, 0], ["Mg", "4i", 0, 0, 0.329], ["Mg", "4j", 0.5, 0, 0.1659], ["Cu", "2d", 0.5, 0, 0.5], ["Au", "4h", 0, 0.2381, 0.5], ["Au", "8l", 0, 0.2571, 0.1613]], "relaxed_in": "r²SCAN", "starting_structure": "a calculated one from the Alexandria database"}, "values": {"unscreened_plasma_energy_of_free_electrons_eV": 7.74, "least_unscreened_plasma_energy_over_polarisations_eV": 7.37, "polarisation_of_plasmon_and_onset": "none, as they are those of the mean ε", "lowest_plasmon_eV": null, "interband_onset_eV": null, "reflectance_percent": {"450 nm": 80, "550 nm": 84, "633 nm": 83, "650 nm": 82}, "permittivity_at_633_nm": {"ε1": -26, "ε2": 16}, "interband_ε2": {"0.5 eV": 86, "0.75 eV": 31, "1 eV": 23, "1.25 eV": 24, "1.5 eV": 25, "2 eV": 14, "3 eV": 4.2, "5 eV": 2.7}, "plasmonic_quality_−ε1/ε2_at_633_nm": 1.7, "colour_CIELAB": {"L*": 93, "a*": -1, "b*": 2, "C*": 2}, "sunlight_absorbed_by_an_opaque_piece_percent": 16, "daylight_through_a_10_nm_film_percent": 25, "width_of_hyperbolic_range_eV": 0.0, "absorption_of_a_small_sphere_in_water_um2_per_um3": {"400 to 700 nm": 11, "700 to 1350 nm": 2.3}, "mean_interband_ε2_from_800_to_2500_nm": 32}, "ground_state": {"method": "r²SCAN", "program": "dft", "energy_above_hull_meV_per_atom": 12, "magnetic_order": "none"}, "notes_on_the_results": {"notes": ["The free electrons' plasma energy is 7.74 eV (8.1 along a, 7.7 along b and 7.4 along c). The mean ε₁ first rises through zero at 7.72 eV, but with an ε₂ of 2.2 that is too damped to count as a plasmon. With such a loss a zero counts only if its width is under a fifth of its energy, and this one's width is 6.89 eV. The mean ε has no plasmon up to 20 eV.", "Up to 8 eV, the mean ε₂ of the transitions between bands has a local peak of 4.0 at 5.8 eV. It is already over 1 at 0.3 eV, the lowest energy that is looked at, so no onset is given.", "At 633 nm, depending on the polarisation, it reflects 84% along a, 83% along b and 82% along c, a contrast of 3 points by the unrounded values.", "Between 0.5 and 5 eV, a small sphere of it in water absorbs with its most prominent peak at 4.25 eV, where its cross-section for each volume is 177 μm² per μm³ and ε is −2.9 + 2.3i. The sphere's plasmon needs ε₁ near −3.5 and a small ε₂.", "From 7.69 eV to 7.76 eV, ε₁ is negative for one polarisation and positive for another. But to count as hyperbolic it has to be larger in size than ε₂ in both, and no such range is 0.05 eV wide. Within that stretch it comes nearest at 7.73 eV, where ε is −0.03 + 2.2i along a, 0.03 + 2.2i along b and 0.02 + 2.2i along c."]}, "run_times": {"this_property": ["r²SCAN single point with independent-particle optics (12 atoms, 320 k-points, 61 empty bands, k·p interpolation between the k-points): 57 min on 4 vCPUs (Intel Xeon 6975P-C)."]}}